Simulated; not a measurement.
{"formula": "Mg2CdZnO4", "space_group": "I-42m", "property": "self-trapping of a carrier as a small polaron", "of": {"carrier": "hole"}, "method": {"name": "r²SCAN supercell at one k-point, searched from several distortions in PBEsol, with the carrier's self-interaction avoided by taking its energy from an orbital of the distorted, neutral cell and its forces from a run with a twentieth of it, and corrected for the cell's size", "program": "VASP 6.6.1, with our DFT code for the permittivities, and pydefect 0.10.1 for the correction", "known_error": "In 34 cases in oxides and halides, of which only three were free holes, it agreed with measurement on whether a carrier traps itself."}, "notes": ["The remaining notes are on the crystal's structure and ground state.", "The gap of an oxide of Zn, Cd, In or tetravalent Sn in r²SCAN is often half the real one."], "caution": "Some of these results are doubtful; see the notes after them.", "values": {"trapping_energy_eV": null}, "structure": {"cell": {"a": 4.707, "c": 9.241}, "sites": [["Mg", "4d", 0, 0.5, 0.25], ["Cd", "2a", 0, 0, 0], ["Zn", "2b", 0, 0, 0.5], ["O", "8i", 0.2304, 0.2304, 0.3649]], "relaxed_in": "r²SCAN", "starting_structure": "a calculated one from the Alexandria database"}, "ground_state": {"method": "r²SCAN", "program": "our DFT code", "energy_above_hull_meV_per_atom": 99, "magnetic_order": "none"}, "notes_on_the_results": {"notes": ["The supercell has 80 atoms, and its images lie 10.4 Å apart. In that cell, at one mean-value k-point, away from Γ, VASP relaxed two starting distortions with PBEsol, and then with r²SCAN the lowest that stayed localised. In r²SCAN, at that k-point, the undistorted cell's highest filled orbital is 73% on O, 18% on Zn and 7% on Cd, counting only what lies within spheres about the atoms. The hole's level is the energy of the highest filled orbital of the distorted, neutral cell.", "The numbers below aren't settled, and the hole may not be trapped at all, since it is spread over many atoms, and bound only by the correction for the cell's size.", "The hole traps itself, and gains 0.19 eV over a free one at the valence-band top. Its level lies 0.64 eV above that edge, and the distortion costs 0.45 eV of that.", "22% of its orbital is on one O, with 21% on another O and 19% on one Zn nearby. The first O's 2 bonds to Mg, of 1.97 Å, lengthen by 0.05 Å, its bond to Zn, of 1.98 Å, shortens by 0.03 Å, and its bond to Cd, of 2.19 Å, lengthens by 0.06 Å.", "These energies already include pydefect's correction for the cell's small size, mostly for the ions' polarisation beyond it. It lowers the hole's energy by 0.25 eV and deepens its level by 0.49 eV, but those parts depend on the supercell, and only the totals belong to the crystal. The correction uses a high-frequency permittivity of 3.6 to 3.7 by axis, and a static permittivity of 7.2 to 7.5 by axis.", "The valence-band top is mixed with Zn's 3d levels, which r²SCAN puts too high. That favours a free hole, so the trapping energy may be too low.", "Hopping barrier: not settled, since at a hop's midpoint the carrier spreads too far for this cell to show whether it is still bound."]}, "run_times": {"this_property": ["Our DFT code, r²SCAN single point (8 atoms, 5×5×5 k-mesh): 4 s on 4 vCPUs (AMD EPYC 9R45).", "Our DFT code, r²SCAN DFPT Γ-point phonons, permittivity and Born charges with their ground state (8 atoms, 128 k-points, further k-points of its own for the field's response): 39 s on 4 vCPUs (AMD EPYC).", "pydefect, finite-size charge corrections, 4 runs: 3 to 4 s each on 4 vCPUs (AMD EPYC), summing to 14 s."]}}